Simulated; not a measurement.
{"material": "amorphous SiO₂/largely crystalline HfO₂ with an oxide layer of 75% Zr and 25% Ge", "family": "dipole layers between amorphous silica and largely crystalline hafnia", "design": {"dopant": "Zr", "codopant": "Ge", "share": 25}, "added_cations_1e14_per_cm2": {"Ge": 1.81, "Zr": 5.44}, "method": "Learned potentials made this structure. NEP89 quenched the two films, and PET-MAD relaxed them, and then, with every mass set to 25 u, melted the middle of the stack at 5000 K, held it at 3200 K for 4.5 ps, cooled it to 1400 K in 9 ps and then to 100 K, and relaxed it. r²SCAN at 500 eV (PAW, Γ point, dipole correction) then relaxed it for up to 12 steps, towards 0.12 eV/Å. Atoms tagged 0 stayed where the potentials put them, and those tagged 2 moved as one body. The undoped stacks' and crystalline oxides' values were calculated beforehand in the DFT code, with the same PAW files. A threshold shift is the vacuum step of a blank, which is the same stack with a layer of HfO₂, less this stack's.", "check_against_measurements": "This method missed its check: for six elements, differences between mean shifts were 0.32 V off, where 0.25 was allowed and predicting no change gives 0.44. That supports a large change's direction, and not its size. The other quantities are unchecked. No measured shift was compared for Ge. No measured shift was compared for Zr.", "limits": "There is no silicon channel, gate metal or fixed charge, and the layer was put at the interface by hand. The potentials have no explicit long-range electrostatics. PET-MAD's energies favour large dipoles more than r²SCAN's do, so it probably exaggerates differences between layers. The slab's free faces can set its gap. The melt's height is fixed by an assumed volume for each oxide, which the added thickness mostly repeats.", "note": "This is one small glass. Its step scatters from glass to glass by 0.6 to 1.2 V, depending on the layer, so only the mean of many is a prediction. A state's shares are as the DFT code divides it among the atoms, and another division would give other shares.", "zero_of_the_shifts": "The blank only adds HfO₂ to HfO₂, which should shift nothing, yet its vacuum step lies 0.26 ± 0.05 V from that of the stack with no layer, for an unknown cause. So the zero of these shifts is unsure by about that much, and those from the blank were mostly more negative than the measured ones. This layer's mean shift is negative from the blank and positive from the stack with no layer, so the calculation doesn't show which way it moves a threshold.", "threshold_shift_of_all_cells_V": {"mean": -0.097, "standard_error": 0.07, "cells": 127, "mean_from_the_stack_with_no_layer": 0.168}, "r2SCAN": {"vacuum_step_hafnia_less_silica_eV": -1.377, "slab_gap_eV": 4.398, "highest_filled_state_shares": {"O": 0.96, "Si": 0.02, "Hf": 0.01, "Zr": 0.0, "Ge": 0.01}, "lowest_empty_state_shares": {"O": 0.37, "Si": 0.0, "Hf": 0.44, "Zr": 0.19, "Ge": 0.0}, "threshold_shift_V": -0.019, "largest_force_left_eV_per_angstrom": 0.066, "dopants": {"Ge": {"effective_coordination_number": 3.96, "oxygen_bond_angstrom": 1.748, "share_of_its_oxygens_on_Si": 0.14, "share_of_its_oxygens_on_Hf": 0.43}, "Zr": {"effective_coordination_number": 5.21, "oxygen_bond_angstrom": 2.071, "share_of_its_oxygens_on_Si": 0.14, "share_of_its_oxygens_on_Hf": 0.82}}, "Si_O_Si_bridges": 44, "oxygens_on_one_Si": 8, "O_O_bonds": 0}, "structure_from_the_learned_potentials": {"cell_angstrom": [10.5, 10.5, 29.0], "elements": "O O Si O Si O O O O O Si Si O O O O O O O Si O O Si O O O O O Si O O O O Si O Si O Si O O Si O O O Si O O O Si O Si Si Si Si Si O O O O O O O O O Si Si Si Si O Si O Si O O O Hf O O O O O O O Hf Hf O O O O O Hf Hf O O O O O O Hf Hf O O Hf O Hf O O Hf Hf O Hf Hf O O Hf O Hf O O Hf O O O O O O Hf O Hf O O Hf O O O Hf O Hf Hf O O Hf Hf O O O O Zr O O O O O O O O O Ge Zr O O O Ge Zr O Zr Zr Zr", "tags": "111011001000011111000100110010101011101010011011010000000011000001111111212212121112222111212211112111111221122112221222212122221122111211222112111111111111111111111111", "positions_angstrom": [[2.223, 3.461, 11.929], [10.245, 4.749, 9.448], [2.44, 0.308, 9.306], [2.556, 7.418, 8.598], [2.086, 1.814, 11.794], [6.143, 3.52, 12.433], [2.048, 0.667, 7.771], [3.734, 3.728, 5.838], [1.47, 9.59, 9.726], [0.396, 8.59, 7.554], [4.088, 7.032, 8.248], [5.14, 9.681, 6.719], [4.251, 5.845, 7.16], [0.653, 1.189, 12.165], [5.253, 10.26, 12.141], [9.938, 3.259, 13.003], [0.204, 7.325, 9.809], [0.69, 5.577, 11.732], [7.866, 5.01, 7.448], [4.957, 4.532, 6.522], [5.914, 10.472, 7.92], [8.197, 0.008, 9.256], [1.022, 4.642, 8.411], [4.654, 8.32, 7.458], [6.522, 1.746, 10.429], [6.205, 9.007, 10.036], [7.579, 8.41, 7.749], [7.849, 2.363, 8.188], [9.694, 1.885, 12.154], [9.134, 9.117, 5.677], [8.746, 1.116, 13.251], [1.551, 3.405, 7.499], [6.938, 4.176, 9.869], [1.189, 8.236, 8.902], [9.715, 9.043, 14.953], [10.178, 5.989, 10.577], [4.023, 8.198, 11.244], [7.139, 3.821, 8.268], [3.7, 5.615, 11.628], [9.204, 5.132, 5.306], [3.117, 4.336, 10.801], [6.347, 9.361, 5.643], [3.873, 10.435, 6.046], [2.313, 4.766, 9.458], [4.85, 9.518, 10.771], [7.524, 7.031, 5.562], [8.062, 8.551, 12.546], [2.196, 1.625, 10.192], [2.306, 0.413, 6.188], [3.943, 10.346, 9.716], [7.704, 5.474, 5.9], [7.001, 9.549, 8.744], [0.225, 5.644, 5.693], [2.143, 3.384, 5.958], [7.676, 8.526, 6.124], [5.615, 3.677, 7.739], [6.231, 4.824, 5.493], [2.024, 1.841, 5.454], [4.938, 6.521, 9.506], [9.121, 2.011, 10.655], [0.423, 7.21, 5.237], [0.58, 5.734, 7.287], [1.295, 9.807, 5.522], [1.266, 4.502, 5.128], [0.193, 8.676, 5.962], [4.734, 6.752, 11.101], [7.704, 6.979, 12.334], [7.94, 1.555, 9.631], [8.707, 6.274, 11.249], [5.986, 3.247, 10.847], [4.41, 3.41, 10.451], [4.399, 0.298, 13.414], [9.235, 6.878, 22.037], [2.369, 4.39, 14.788], [7.485, 9.63, 23.81], [5.738, 8.341, 23.431], [4.035, 2.986, 19.569], [2.239, 4.358, 21.847], [7.391, 3.052, 19.127], [3.989, 1.948, 23.869], [7.618, 9.752, 18.262], [7.283, 6.348, 16.653], [8.014, 0.96, 15.726], [9.241, 3.099, 23.435], [0.486, 0.514, 22.336], [5.743, 4.349, 21.85], [0.491, 1.948, 23.864], [0.415, 1.779, 15.697], [0.468, 0.291, 20.331], [1.947, 0.654, 18.21], [9.236, 8.342, 23.429], [0.548, 2.072, 17.628], [3.982, 9.632, 23.805], [7.486, 7.19, 23.857], [9.558, 0.884, 18.37], [0.9, 6.82, 14.046], [2.4, 5.579, 17.946], [10.043, 4.524, 15.07], [7.487, 5.759, 22.33], [2.071, 9.767, 19.685], [7.499, 0.386, 20.356], [5.529, 8.068, 19.232], [5.87, 9.955, 19.578], [5.1, 5.088, 17.939], [6.196, 6.833, 15.18], [3.984, 7.192, 23.856], [3.987, 4.387, 23.802], [2.29, 4.187, 19.62], [0.869, 4.88, 13.574], [0.482, 9.633, 23.801], [3.985, 5.761, 22.33], [4.224, 6.87, 18.503], [7.423, 5.344, 20.239], [7.491, 1.946, 23.872], [3.987, 0.514, 22.343], [0.488, 4.388, 23.798], [0.725, 6.782, 18.488], [5.741, 9.6, 21.852], [2.238, 6.88, 22.033], [5.741, 3.096, 23.437], [2.24, 1.628, 22.048], [2.359, 3.133, 17.626], [5.736, 6.874, 22.04], [4.077, 10.159, 17.047], [2.234, 9.604, 21.847], [9.239, 4.353, 21.847], [2.24, 3.1, 23.433], [5.74, 1.625, 22.055], [3.502, 4.495, 16.343], [9.177, 3.136, 17.195], [9.238, 1.628, 22.051], [7.488, 0.511, 22.344], [0.818, 5.692, 20.181], [5.777, 1.122, 18.335], [3.921, 0.104, 20.043], [2.236, 8.344, 23.426], [2.541, 7.954, 18.932], [5.735, 4.214, 19.67], [0.486, 5.763, 22.325], [7.491, 4.386, 23.805], [9.231, 9.603, 21.85], [9.025, 4.096, 19.723], [9.262, 2.493, 14.919], [0.487, 7.192, 23.852], [10.33, 6.847, 16.607], [3.16, 1.123, 12.748], [7.522, 3.643, 15.265], [5.812, 3.263, 14.402], [6.546, 8.771, 14.947], [4.307, 7.428, 16.366], [6.146, 6.732, 11.854], [5.377, 1.294, 14.196], [0.082, 8.505, 19.198], [3.993, 5.591, 20.186], [1.794, 8.675, 16.122], [9.495, 5.5, 18.425], [0.456, 3.216, 19.46], [3.517, 8.994, 15.914], [9.204, 9.884, 19.658], [7.628, 6.325, 13.84], [5.015, 5.079, 14.978], [3.798, 9.547, 14.277], [0.45, 7.884, 15.297], [8.854, 5.184, 16.505], [4.524, 2.765, 16.28], [7.699, 1.294, 17.652], [3.85, 1.549, 17.856], [8.068, 9.736, 14.176]]}, "structure_after_r2SCAN": {"cell_angstrom": [10.5, 10.5, 29.0], "elements": "O O Si O Si O O O O O Si Si O O O O O O O Si O O Si O O O O O Si O O O O Si O Si O Si O O Si O O O Si O O O Si O Si Si Si Si Si O O O O O O O O O Si Si Si Si O Si O Si O O O Hf O O O O O O O Hf Hf O O O O O Hf Hf O O O O O O Hf Hf O O Hf O Hf O O Hf Hf O Hf Hf O O Hf O Hf O O Hf O O O O O O Hf O Hf O O Hf O O O Hf O Hf Hf O O Hf Hf O O O O Zr O O O O O O O O O Ge Zr O O O Ge Zr O Zr Zr Zr", "tags": "111011001000011111000100110010101011101010011011010000000011000001111111212212121112222111212211112111111221122112221222212122221122111211222112111111111111111111111111", "positions_angstrom": [[2.221, 3.509, 11.876], [10.236, 4.736, 9.432], [2.432, 0.307, 9.303], [2.556, 7.418, 8.598], [2.107, 1.867, 11.76], [6.153, 3.557, 12.4], [2.048, 0.667, 7.771], [3.734, 3.728, 5.838], [1.472, 9.586, 9.736], [0.396, 8.59, 7.554], [4.088, 7.032, 8.248], [5.14, 9.681, 6.719], [4.251, 5.845, 7.16], [0.682, 1.248, 12.165], [5.275, 10.299, 12.101], [9.948, 3.361, 12.858], [0.157, 7.341, 9.756], [0.736, 5.644, 11.629], [7.866, 5.01, 7.448], [4.957, 4.532, 6.522], [5.914, 10.472, 7.92], [8.198, 0.0, 9.26], [1.022, 4.642, 8.411], [4.654, 8.32, 7.458], [6.563, 1.763, 10.438], [6.197, 9.002, 10.026], [7.579, 8.41, 7.749], [7.849, 2.363, 8.188], [9.735, 1.96, 12.055], [9.134, 9.117, 5.677], [8.729, 1.232, 13.114], [1.551, 3.405, 7.499], [6.943, 4.197, 9.858], [1.189, 8.236, 8.902], [9.726, 9.218, 14.734], [10.161, 6.005, 10.523], [4.035, 8.215, 11.266], [7.139, 3.821, 8.268], [3.714, 5.632, 11.606], [9.204, 5.132, 5.306], [3.136, 4.363, 10.767], [6.347, 9.361, 5.643], [3.873, 10.435, 6.046], [2.326, 4.791, 9.432], [4.849, 9.528, 10.757], [7.524, 7.031, 5.562], [8.053, 8.619, 12.433], [2.195, 1.638, 10.166], [2.306, 0.413, 6.188], [3.937, 10.346, 9.702], [7.704, 5.474, 5.9], [7.001, 9.549, 8.744], [0.225, 5.644, 5.693], [2.143, 3.384, 5.958], [7.676, 8.526, 6.124], [5.615, 3.677, 7.739], [6.231, 4.824, 5.493], [2.024, 1.841, 5.454], [4.951, 6.546, 9.509], [9.199, 2.035, 10.545], [0.423, 7.21, 5.237], [0.58, 5.734, 7.287], [1.295, 9.807, 5.522], [1.266, 4.502, 5.128], [0.193, 8.676, 5.962], [4.749, 6.774, 11.103], [7.731, 7.034, 12.296], [7.962, 1.553, 9.612], [8.705, 6.283, 11.221], [5.998, 3.26, 10.826], [4.422, 3.423, 10.424], [4.432, 0.371, 13.364], [9.221, 7.041, 21.809], [2.393, 4.508, 14.651], [7.471, 9.794, 23.582], [5.724, 8.505, 23.203], [4.021, 3.14, 19.397], [2.226, 4.521, 21.619], [7.374, 3.212, 18.93], [3.975, 2.111, 23.641], [7.589, 9.894, 18.063], [7.224, 6.507, 16.544], [8.012, 1.101, 15.571], [9.228, 3.262, 23.207], [0.473, 0.677, 22.108], [5.729, 4.513, 21.622], [0.477, 2.111, 23.636], [0.414, 1.945, 15.524], [0.448, 0.443, 20.107], [1.929, 0.788, 17.997], [9.222, 8.506, 23.201], [0.536, 2.219, 17.461], [3.968, 9.795, 23.577], [7.472, 7.353, 23.629], [9.565, 0.979, 18.124], [0.939, 6.948, 13.893], [2.379, 5.724, 17.742], [10.038, 4.644, 14.92], [7.473, 5.922, 22.103], [2.044, 9.904, 19.471], [7.49, 0.556, 20.124], [5.534, 8.202, 19.062], [5.86, 10.099, 19.35], [5.074, 5.221, 17.749], [6.169, 6.955, 15.048], [3.97, 7.355, 23.629], [3.973, 4.55, 23.575], [2.266, 4.347, 19.424], [0.889, 4.99, 13.472], [0.469, 9.796, 23.573], [3.972, 5.924, 22.103], [4.223, 7.023, 18.335], [7.411, 5.504, 20.013], [7.477, 2.109, 23.644], [3.974, 0.677, 22.115], [0.475, 4.552, 23.57], [0.723, 6.942, 18.247], [5.727, 9.764, 21.624], [2.224, 7.044, 21.805], [5.728, 3.259, 23.209], [2.226, 1.791, 21.821], [2.348, 3.275, 17.467], [5.723, 7.037, 21.812], [4.08, 10.229, 16.979], [2.221, 9.767, 21.619], [9.225, 4.516, 21.619], [2.226, 3.263, 23.205], [5.726, 1.788, 21.828], [3.513, 4.635, 16.203], [9.181, 3.289, 17.062], [9.224, 1.792, 21.823], [7.475, 0.674, 22.116], [0.798, 5.86, 19.955], [5.769, 1.286, 18.133], [3.899, 0.276, 19.818], [2.222, 8.507, 23.198], [2.547, 8.097, 18.727], [5.729, 4.352, 19.467], [0.472, 5.926, 22.097], [7.478, 4.55, 23.577], [9.217, 9.767, 21.622], [9.019, 4.267, 19.495], [9.255, 2.631, 14.772], [0.474, 7.356, 23.625], [10.264, 7.014, 16.393], [3.224, 1.237, 12.701], [7.515, 3.779, 15.192], [5.801, 3.329, 14.362], [6.509, 8.89, 14.783], [4.287, 7.528, 16.205], [6.148, 6.753, 11.892], [5.439, 1.322, 14.157], [0.104, 8.651, 19.006], [3.976, 5.75, 19.981], [1.763, 8.756, 16.019], [9.488, 5.666, 18.206], [0.441, 3.367, 19.283], [3.484, 9.103, 15.823], [9.19, 10.002, 19.43], [7.72, 6.421, 13.823], [5.03, 5.182, 14.842], [3.743, 9.648, 14.19], [0.429, 8.036, 15.101], [8.805, 5.354, 16.302], [4.5, 2.879, 16.127], [7.696, 1.469, 17.487], [3.828, 1.68, 17.727], [8.025, 9.872, 14.021]]}, "run_times": ["melt and quench of 2 cells with the learned potential PET-MAD, 64 runs (168 atoms): 2,061 to 4,903 s each on 4 vCPUs (AMD EPYC, Intel Xeon).", "r²SCAN relaxation, 128 runs (168 atoms): 101 to 600 s each on 16 vCPUs (AMD EPYC, Intel Xeon).", "HSE06 single point, 4 runs (168 atoms): 434 to 776 s each on 16 vCPUs (AMD EPYC, Intel Xeon)."]}